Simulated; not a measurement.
{"property": "binding of a point defect to a dislocation", "host": "GaAs", "host_structure": "zinc-blende", "dislocation": "Lomer edge dislocation", "burgers_vector": "1/2⟨110⟩, 4.01 Å long", "line": "⟨110⟩", "glide_plane": "{001}", "core": "Ga core", "form": "5/7 ring (rings as seen along the line)", "defect": "C in place of As", "series": ["Substitutes for As, and its vacancy, at the Lomer edge dislocation (Ga core) in GaAs, by defect", "C in place of As at the dislocations of GaAs, by dislocation"], "definition": "The defect's energy in the perfect crystal less that at its best place found at the core, each over the same cell without it, so that a positive value means attraction. The defect is defined by the atoms added and removed, and may take any shape. The main value has the Fermi level 47% of the way up each method's own gap, which is about as near to the middle as the clean cores stay neutral in HSE06, and on each side the charge that HSE06 makes stable there, among those found. The cores' own bands keep their filling.", "cell": "A periodic cell of 560 atoms, 16.0 Å long along the line, has two straight dislocations of opposite sign. Each lies 20 Å from the nearest other, and the cell was strained to cancel its mean stress, except along the line. The two cores are chemically unlike, and can carry opposite charges, which shifts each one's electrostatic potential. One dislocation takes the defect.", "method": "Plane-wave PAW DFT in our DFT code, at 0 K, with no vibrations or spin–orbit coupling. Every run has a cutoff of 330 eV (the middle of its fade, and below the program's default for many elements), with our DFT code's larger frozen core for As, and Gaussian smearing of 0.01 eV. r²SCAN relaxed the structures, at its own lattice. The values in HSE06 and a dielectric-dependent r²SCAN hybrid (8.6% exact exchange, which is 1/ε∞ in r²SCAN) are single points on those. Each supercell's energy follows our DFT code's search for lower electronic states, magnetic ones included. The reference is a perfect supercell of 576 atoms with the same length along the line. Forces are under 0.02 eV/Å, at the k-point (¼, ¼, ¼). Charged cells have Kumagai and Oba's correction, with r²SCAN's static permittivity (a mean of 13.7), and the two cells are aligned by the potential at the atoms farthest from the cores. A charge counts only where our own test finds its carriers bound to the defect, and not spread through the cell or along a core. A carrier that only a hybrid's own relaxation would trap is missed.", "search": "At the core the learned potential PET-MAD made 55 relaxations, from unlike sites and from random leaps. At each charge of the main search another learned potential relaxed 35 starts. DFT relaxed 18 structures: the lowest of those and some sites picked for their strain or bonding, and at other charges its own lowest and some with a bond opened. The perfect crystal was searched likewise, with 3 in DFT.", "known_errors": "This kind of calculation missed its small check against measurements. In Si, r²SCAN binds neutral O 44% and neutral B 90% more strongly than measured, and neutral Au 53% more weakly, though measurements average over sites. A weaker check of sites, mostly against images of nitride alloys, passed with 9 of 10: in eight cases in GaN, AlN and diamond (four from one experiment) r²SCAN puts the solute on the observed side of the core, as its size alone would, and in GaN it picks the dislocation that gathers more Al, but not the one that gathers more Mg. Binding energies in other hosts, and the charge levels, are unchecked. In 15 repeats, a cell with 1.8 times the atoms changed r²SCAN's binding by 0.025 eV (3%) on average, and by up to 0.08 eV (20%) for a charged dopant in GaAs. In 5, a longer line changed it by 0.016 eV (1%) on average. In 29 random cases, two searches from different seeds, one twice as wide and neither with exchanges of atoms, gave main values within 0.05 eV in 25. For a vacancy and an interstitial in SiC they differed by 0.6 and 0.7 eV (19 and 66%). In 6 cases the energy at some charge differed by over 0.1 eV, so the other charges and the levels are less sure. On 67 bindings in 14 semiconductors, r²SCAN in VASP differed by 0.024 eV (2%) on average, and at most by 0.18 eV (43%), for Cu in InP. That leaves out five in which VASP ended in another spin state, and those in which it gave no value. In 58 tests of r²SCAN, PBEsol and RPBE on small cells, these settings gave forces within 0.5% of those at 600 eV with the default cores.", "doubts": ["A charged defect's binding here includes the electrostatic potential of a charged line, which depends on the distance to the other core, and in a real crystal on its screening.", "Some of these results are doubtful; see the notes after them."], "charge": {"at_the_core": -1, "in_the_perfect_crystal": -1}, "binding_energy_eV": {"r²SCAN": 0.42, "HSE06": 0.42, "dielectric-dependent r²SCAN hybrid": 0.43}, "by_charge": {"+3": {"r²SCAN at the core": "4 Ga at 1.96–2.03 Å, 0.0 μB, but not stable while the clean core is neutral, so the core itself may hold these carriers", "r²SCAN in the perfect crystal": "not calculated"}, "+1": {"r²SCAN at the core": "4 Ga at 1.99 Å, 0.0 μB", "r²SCAN in the perfect crystal": "leaves holes in a band"}, "0": {"r²SCAN at the core": "4 Ga at 1.97–2.04 Å, 1.0 μB", "r²SCAN in the perfect crystal": "leaves holes in a band"}, "−1": {"r²SCAN at the core": "4 Ga at 1.98–2.01 Å, 0.0 μB", "r²SCAN in the perfect crystal": "4 Ga at 2.04 Å, 0.0 μB", "binding_eV": {"r²SCAN": 0.42, "HSE06": 0.42}}}, "charge_levels": {"about": "Transitions between the charges that count, in eV above the perfect crystal's valence edge, so with no shallow, hydrogen-like ones. HSE06 has only the charges that r²SCAN makes stable in or near its gap, at the core or in the crystal. The core's are given only within the window in which the clean core stays neutral, as judged by the clean array's bands and by opening a bond to trap two carriers.", "r²SCAN": {"crystal's_gap": 0.96, "in_the_perfect_crystal": "none found", "window": [0.24, 0.37], "at_the_core": {"+1/−1": 0.31}, "binding_eV_with_the_Fermi_level_at_the_window's_ends": [0.55, 0.42]}, "HSE06": {"crystal's_gap": 1.36, "in_the_perfect_crystal": "none found", "window": [0.28, 0.69], "at_the_core": {"+1/−1": 0.57}, "binding_eV_with_the_Fermi_level_at_the_window's_ends": [0.99, 0.42]}}, "by_place": {"about": "r²SCAN's binding at each unlike place that it relaxed, with the charge −1 there and in the perfect crystal. It leaves out 1 where the defect didn't hold that charge or the other dislocation changed, which may be lower. ", "columns": ["x from the core's middle (Å)", "y", "the clean site's volume (% over the crystal's)", "nearest atoms", "binding (eV)"], "rows": [[0.0, -5.8, -7.2, "4 Ga at 1.98–2.01 Å", 0.42], [-1.7, -3.0, -6.0, "4 Ga at 1.95–2.03 Å", 0.07], [9.8, -8.3, -0.1, "4 Ga at 2.02–2.05 Å", 0.04, "between the dislocations"], [-5.5, -2.7, -0.9, "4 Ga at 2.00–2.05 Å", -0.07], [-3.0, 0.0, 2.6, "4 Ga at 2.01–2.10 Å"], [0.0, 2.8, 23.7, "4 Ga at 2.09–2.24 Å", -1.67]]}, "structures_in_r²SCAN": {"about": "Of the main states. Atoms are given in Å from the guest, with z along the line, and at the core y normal to {001}. The crystal's nearest neighbours are 2.45 Å apart. A Löwdin charge depends on its basis, and suits only a comparison of the two places.", "clean_core": {"period_ang": 4.01, "in_8.02_ang_of_line": {"rings_of_3_4_5_or_7_atoms": {"5": 4, "7": 4}, "atoms_without_their_four_usual_neighbours": {"Ga bonded to 3 As and 1 Ga": 4}}, "shortest_and_longest_bonds_ang": {"Ga–As": [2.37, 2.71], "Ga–Ga": [2.43, 2.44]}, "least_and_greatest_bond_angle_deg": [98, 133]}, "at_the_core": {"ang_from_the_core's_middle": 5.8, "side": "the extra half-plane's (compressed)", "clean_site's_Voronoi_volume_percent_over_the_crystal's": -7.2, "clean_site's_neighbours": {"Ga": 4}, "electron's_potential_energy_at_the_clean_site_over_the_far_atoms'_eV": 0.54, "nearest_atoms": "4 Ga at 1.98–2.01 Å", "ang_off_its_site": 0.0, "host_atoms_that_moved_over_0.3_bonds": 0, "Lowdin_charge_e": -0.78, "moment_added_to_the_cell_muB": 0.0, "charge_correction_eV": 0.04, "atoms": ["C 0.00 0.00 0.00", "Ga -1.65 -1.08 0.00", "Ga 1.65 -1.08 0.00", "Ga 0.00 1.14 1.65", "Ga 0.00 1.14 -1.65", "As 1.96 -2.57 1.94", "As -1.96 -2.57 1.94", "As -1.96 -2.57 -1.94", "As 1.96 -2.57 -1.95", "As -3.79 0.11 0.00", "As 3.79 0.11 0.00", "As 1.77 2.76 1.96", "As 1.77 2.76 -1.95", "As -1.77 2.76 -1.96", "As -1.77 2.76 1.96", "As 0.00 0.06 3.89", "As 0.00 0.06 -3.89", "Ga -1.22 4.12 0.00", "Ga 1.22 4.12 0.00"]}, "in_the_perfect_crystal": {"nearest_atoms": "4 Ga at 2.04 Å", "ang_off_its_site": 0.0, "host_atoms_that_moved_over_0.3_bonds": 0, "Lowdin_charge_e": -0.75, "moment_added_to_the_cell_muB": 0.0, "charge_correction_eV": 0.04, "atoms": ["C 0.00 0.00 0.00", "Ga 1.92 0.68 0.00", "Ga 0.00 -2.04 0.00", "Ga -0.96 0.68 1.67", "Ga -0.96 0.68 -1.67", "As 1.12 -3.19 1.94", "As 1.12 -3.19 -1.95", "As -2.24 -3.19 0.00", "As 3.38 0.01 1.94", "As -3.37 0.01 1.96", "As -1.13 3.18 1.96", "As 3.38 0.01 -1.94", "As 2.26 3.18 0.00", "As -3.37 0.01 -1.96", "As -1.13 3.18 -1.96", "As -0.01 0.01 3.91", "As -0.01 0.01 -3.92"]}}, "notes_on_the_results": {"doubts": ["In r²SCAN the clean cell would itself take up charge at that Fermi level, so the neutral line isn't the true reference there.", "So whatever happens over about 5 Å from a core may owe more to the cell than to a lone dislocation."]}, "run_times": ["r²SCAN relaxation of the host alone in the dipole's cell, with a search for lower electronic states, in our DFT code (560 atoms): 49 s on one H200.", "a search of a defect's sites and shapes, with the learned potential PET-MAD, 2 runs (560 to 576 atoms): 131 to 202 s each on 16 vCPUs (AMD EPYC).", "r²SCAN relaxation of the defect in the dipole's cell, with a search for lower electronic states, in our DFT code, 18 runs (560 atoms): 45 to 104 s each on one H100.", "relaxations with a learned potential, and not DFT, 7 runs (560 to 576 atoms): 4 to 11 s each on one shared H100.", "r²SCAN relaxation of the host after the guest has left, in the dipole's cell, with a search for lower electronic states, in our DFT code (560 atoms): 68 s on one H100.", "HSE06 single point of the defect in the dipole's cell, with a search for lower electronic states, in our DFT code, 3 runs (560 atoms): 89 to 91 s each on one H100.", "HSE06 single point of the host alone in the dipole's cell, with a search for lower electronic states, in our DFT code (560 atoms): 83 s on one H200.", "r²SCAN relaxation of carriers that the clean core traps, in the dipole's cell, with a search for lower electronic states, in our DFT code, 2 runs (560 atoms): 45 to 52 s each on one H200.", "HSE06 single point of carriers that the clean core traps, in the dipole's cell, with a search for lower electronic states, in our DFT code (560 atoms): 82 s on one H200.", "dielectric-dependent r²SCAN hybrid single point of the defect in the dipole's cell, with a search for lower electronic states, in our DFT code (560 atoms): 116 s on one H100.", "dielectric-dependent r²SCAN hybrid single point of the host alone in the dipole's cell, with a search for lower electronic states, in our DFT code (560 atoms): 116 s on one H200.", "r²SCAN relaxation of the host alone in the perfect supercell, with a search for lower electronic states, in our DFT code (576 atoms): 41 s on one H100.", "r²SCAN relaxation of the defect in the perfect supercell, with a search for lower electronic states, in our DFT code, 3 runs (576 atoms): 49 to 56 s each on one H200.", "HSE06 single point of the defect in the perfect supercell, with a search for lower electronic states, in our DFT code (576 atoms): 93 s on one H200.", "HSE06 single point of the host alone in the perfect supercell, with a search for lower electronic states, in our DFT code (576 atoms): 87 s on one H200.", "dielectric-dependent r²SCAN hybrid single point of the defect in the perfect supercell, with a search for lower electronic states, in our DFT code (576 atoms): 117 s on one H200.", "dielectric-dependent r²SCAN hybrid single point of the host alone in the perfect supercell, with a search for lower electronic states, in our DFT code (576 atoms): 114 s on one H200."]}